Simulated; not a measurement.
{"formula": "Ca4PCl5", "space_group": "C2/m", "property": "electric field gradients and quadrupole couplings", "method": {"name": "r²SCAN+rVV10", "program": "dft", "known_error": "In our tests on 74 crystals, 83 quadrupole couplings of various elements lay typically 10% from the measured ones, and within 25% four times in five, though small ones can be far off."}, "notes": ["The gradients are for atoms at rest. Vzz is the tensor's principal value of largest size. A coupling is the size of eQVzz/h, for the isotope's tabulated quadrupole moment Q (Stone, IAEA, INDC(NDS)-0833, 2021). A site's number counts its element's sites in the structure's order.", "The remaining notes are on the crystal's structure and ground state.", "The gap of a halide in r²SCAN+rVV10 is typically 25 to 35% too narrow, by our tests."], "caution": "Some of these results are doubtful; see the notes after them.", "structure": {"cell": {"a": 17.398, "b": 4.083, "c": 7.892, "beta": 107.23}, "sites": [["Ca", "4i", 0.1682, 0, 0.1199], ["Ca", "4i", 0.4976, 0, 0.7549], ["P", "2a", 0, 0, 0], ["Cl", "2c", 0, 0, 0.5], ["Cl", "4i", 0.3312, 0, 0.132], ["Cl", "4i", 0.3303, 0, 0.6511]], "relaxed_in": "r²SCAN+rVV10", "starting_structure": "a calculated one from the Alexandria database"}, "values": {"sites": {"Ca1": {"Vzz_1e21_V_per_m2": -1.51, "asymmetry": 0.58, "isotope": "43Ca", "quadrupole_coupling_size_MHz": 1.49, "highest_NQR_line_MHz": 0.308}, "Ca2": {"Vzz_1e21_V_per_m2": 1.73, "asymmetry": 0.84, "isotope": "43Ca", "quadrupole_coupling_size_MHz": 1.71, "highest_NQR_line_MHz": 0.339}, "P": {"Vzz_1e21_V_per_m2": 0.54, "asymmetry": 0.92}, "Cl1": {"Vzz_1e21_V_per_m2": -5.24, "asymmetry": 0.72, "Vzz_axis": "at 90° to its shortest bond (to Ca)", "isotope": "35Cl", "quadrupole_coupling_size_MHz": 10.4, "highest_NQR_line_MHz": 5.61}, "Cl2": {"Vzz_1e21_V_per_m2": 1.61, "asymmetry": 0.26, "Vzz_axis": "towards a neighbouring Ca", "isotope": "35Cl", "quadrupole_coupling_size_MHz": 3.19, "highest_NQR_line_MHz": 1.61}, "Cl3": {"Vzz_1e21_V_per_m2": -1.43, "asymmetry": 0.45, "Vzz_axis": "at 64° to its shortest bond (to Ca)", "isotope": "35Cl", "quadrupole_coupling_size_MHz": 2.82, "highest_NQR_line_MHz": 1.46}}}, "ground_state": {"method": "r²SCAN+rVV10", "program": "dft", "energy_above_hull_meV_per_atom": 19, "magnetic_order": "none"}, "notes_on_the_results": {"notes": ["By Löwdin's projections, Cl1's p orbital along the axis of Vzz holds 1.91 electrons, and the two across it 1.82 each on average; Cl2's p orbital along the axis of Vzz holds 1.82 electrons, and the two across it 1.86 each on average; Cl3's p orbital along the axis of Vzz holds 1.85 electrons, and the two across it 1.84 each on average. These counts move charge from anions to cations, so they compare only between sites with like neighbours, and to about 0.03 electron. In our tests an imbalance of under 0.2 electron followed the gradient poorly.", "Where the asymmetry is near 1, Vzz's sign and axis say little."]}, "run_times": {"this_property": ["r²SCAN+rVV10 single point with electric field gradients (10 atoms, 160 k-points): 11 s on 16 vCPUs (Intel Xeon).", "r²SCAN+rVV10 single point (10 atoms, 160 k-points): 17 s on 16 vCPUs (Intel Xeon).", "Together these used 7.5 vCPU-minutes."]}}